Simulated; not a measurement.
{"formula": "CuFe2O4", "space_group": "Imma", "property": "lattice thermal conductivity", "of": {"temperature_K": 600}, "method": {"name": "the phonons' Boltzmann equation with three-phonon, four-phonon and isotope scattering but none by spins, and wave-like tunnelling between branches, on forces from r²SCAN+U", "program": "The DFT code, phono3py 4.13 and FourPhonon 1.3, with our own scripts for the force constants", "known_error": "In our test of r²SCAN near 300 K on 44 crystals that are bonded in three dimensions, it lay typically 13% above single crystals' measured values and 50% above polycrystals', and one in ten was off by a factor of 2. None of those was a metal or a magnet, or held hydrogen."}, "notes": ["The crystal is taken as perfectly ordered, and any mixing of its elements on one kind of site, as in a solid solution, would usually lower the conductivity, and greatly if their masses differ widely.", "The conductivity is a mean over directions, for the perfect lattice as it is at 0 K, whether or not that survives to this temperature.", "The force constants were fitted to the forces in 100 randomly displaced supercells, with Born charges found by perturbation theory with PBEsol+U, on the crystal as relaxed in that, with a U of 7 eV on Cu and 3.5 eV on Fe.", "The forces are those of the ferrimagnetic state that was calculated, at 0 K. Heat that the spins carry is left out, and so is their scattering of phonons. That scattering would lower the lattice's part, above all where the spins are disordered. In our test at 300 K, MnF₂, MnO and MnTe, and NiO and Fe₂O₃ with a U, came out at 0.7 to 1.4 times their measured conductivities, but Cr₂O₃ at 3.4 times.", "The strongest bonds set the cubic forces' share, which says little of a loosely held atom.", "The carriers' medians are weighted by the heat that each mode carries, and that of the free path needn't be the product of the other two. These medians follow whichever modes still carry the heat, so more scattering can raise them.", "Branches are counted from the lowest at each wavevector.", "The phonons' mesh has 490 wavevectors, and a listed mode's share of the heat is that of all its equivalent wavevectors together. The modes nearest Γ also stand for the longer waves that the mesh misses, so their shares, and those of the lowest frequencies, depend on the mesh.", "Tunnelling between branches is in the conductivity, and is left out of the shares of the heat and of the medians.", "An element's sites are numbered in the order in which the structure lists them.", "The heat capacity and the diffusivity too are the vibrations' alone.", "Wavevectors q are in the reciprocal axes of the conventional cell.", "The remaining notes are on the crystal's structure and ground state.", "r²SCAN binds monovalent Cu in oxides too weakly against divalent Cu and the metal, by about 0.1 eV for each Cu atom in our test against measurement. So it makes Cu₂O unstable against CuO and Cu, though the real one is stable.", "r²SCAN+U can choose the wrong magnetic order, or give one to a crystal that really has none."], "caution": "The crystal's structure or ground state is in some doubt; see the notes after the results.", "structure": {"cell": {"a": 5.76, "b": 5.819, "c": 8.852}, "sites": [["Cu", "4c", 0.25, 0.25, 0.25], ["Fe", "4a", 0, 0, 0], ["Fe", "4e", 0, 0.25, 0.6403], ["O", "8h", 0, 0.0194, 0.2352], ["O", "8i", 0.2361, 0.25, 0.9834]], "relaxed_in": "r²SCAN+U (U = 2.5 eV on Fe)", "starting_structure": "a calculated one from the Open Quantum Materials Database"}, "values": {"conductivity_W_per_m_K": 7.5, "conductivity_by_axis_W_per_m_K": {"a": 8.3, "b": 8.8, "c": 5.3}, "isotopically_pure_conductivity_W_per_m_K": 7.5, "conductivity_in_100_nm_grains_W_per_m_K": 5.1, "conductivity_by_axis_within_one_100_nm_grain_W_per_m_K": {"a": 5.6, "b": 6.3, "c": 3.3}, "frequency_below_which_heat_is_carried_in_100_nm_grains_cm-1": {"50%": 89, "90%": 264}, "percent_of_heat_by_the_lowest_three_branches_in_100_nm_grains": 69, "lattice_thermal_diffusivity_mm2_per_s": 2.0, "isochoric_heat_capacity_MJ_per_m3_K": 3.65, "heat_carriers": {"median_free_path_nm": 40, "median_speed_km_per_s": 3.4, "median_lifetime_ps": 9.3, "percent_of_heat_capacity_that_carries_half_the_heat": 0.56}, "frequency_below_which_heat_is_carried_cm-1": {"50%": 73, "90%": 204}, "percent_of_heat_by_frequency_cm-1": {"0 to 50": 25, "50 to 100": 48, "100 to 150": 11, "150 to 200": 6, "200 to 250": 4, "250 to 300": 2, "300 to 350": 1, "over 350": 4}, "percent_of_heat_by_branch": {"1": 23, "2": 37, "3": 19, "4": 3, "5": 1, "6": 1, "7 to 42": 16}, "modes_that_carry_the_most_heat": [{"branch": 3, "at": "q = (1/7, 0, 0)", "equivalent_wavevectors": 2, "frequency_cm-1": 63, "speed_km_per_s": 7.4, "lifetime_ps": 25, "percent_of_heat": 4.6}, {"branch": 2, "at": "q = (1/7, 1/7, 1/5)", "equivalent_wavevectors": 8, "frequency_cm-1": 56, "speed_km_per_s": 4.0, "lifetime_ps": 27, "percent_of_heat": 4.1}, {"branch": 2, "at": "q = (1/7, 1/7, 0)", "equivalent_wavevectors": 4, "frequency_cm-1": 50, "speed_km_per_s": 4.1, "lifetime_ps": 40, "percent_of_heat": 3.6}, {"branch": 2, "at": "q = (0, 0, 1/5)", "equivalent_wavevectors": 2, "frequency_cm-1": 27, "speed_km_per_s": 3.5, "lifetime_ps": 86, "percent_of_heat": 3.0}, {"branch": 1, "at": "q = (0, 0, 1/5)", "equivalent_wavevectors": 2, "frequency_cm-1": 27, "speed_km_per_s": 3.5, "lifetime_ps": 83, "percent_of_heat": 2.9}, {"branch": 3, "at": "q = (0, 1/7, 0)", "equivalent_wavevectors": 2, "frequency_cm-1": 62, "speed_km_per_s": 7.3, "lifetime_ps": 16, "percent_of_heat": 2.8}, {"branch": 3, "at": "q = (1/7, 0, 1/5)", "equivalent_wavevectors": 4, "frequency_cm-1": 79, "speed_km_per_s": 6.8, "lifetime_ps": 11, "percent_of_heat": 2.7}, {"branch": 2, "at": "q = (0, 1/7, 0)", "equivalent_wavevectors": 2, "frequency_cm-1": 30, "speed_km_per_s": 3.6, "lifetime_ps": 62, "percent_of_heat": 2.6}], "heat_capacity_weighted_anharmonic_linewidth_percent_of_frequency": 3.8, "cubic_forces_at_classical_thermal_displacements_percent_of_harmonic": 26, "four_phonon_percent_of_heat_carrying_phonons_scattering": 12, "tunnelling_percent_of_conductivity": 10}, "ground_state": {"method": "r²SCAN+U", "program": "dft", "energy_above_hull_meV_per_atom": 35, "magnetic_order": "ferrimagnetic"}, "notes_on_the_results": {"notes": ["The conductivity would be 12% higher without four-phonon scattering, and unchanged in the relaxation-time approximation.", "Our own correction for the longest sound waves, which phono3py's mesh samples poorly, gives 15% of the conductivity.", "The grains' walls are taken to scatter every phonon. The conductivity in grains includes 0.73 W/(m K) of tunnelling, which was calculated again with the walls' scattering added to the modes' widths. The values by axis within one grain include tunnelling.", "Tunnelling isn't calculated again for the mean values without four-phonon scattering and with one isotope of each element, but is held at 0.73 W/(m K).", "By the fitted force constants, the lowest optical mode at Γ is 110 cm⁻¹, with 79% of its kinetic energy on Cu and 16% on Fe (12% on Fe1); and the lowest mode of the waves that double the cell, at q = (1/2, 0, 1/2), is 89 cm⁻¹, moving the atoms mostly along c, with 50% of its kinetic energy on Fe (34% on Fe1 and 16% on Fe2), 31% on Cu and 20% on O (11% on O1). A mode can be low because its atoms are heavy, so these shares needn't show which atom is held most loosely.", "A separate calculation of its harmonic spectrum, by frozen waves, found no imaginary mode at its own wavevectors.", "The remaining notes are on the crystal's structure and ground state.", "The crystal has moments on Cu, which has no U, and in our tests on such compounds the gap in r²SCAN+U was typically a third of HSE06's."]}, "run_times": {"this_property": ["Drawing of randomly displaced supercells: 2 s on 4 vCPUs (AMD EPYC).", "r²SCAN+U single point, 104 runs (spin-polarised): from 15 s (42 atoms, 12 k-points) to 76 s (70 atoms, 12 k-points) on 16 vCPUs (AMD EPYC), summing to 60 min.", "PBEsol+U single point, 5 runs (14 atoms, spin-polarised): from 8 s (48 k-points, light settings) to 21 s (245 k-points) on 4 vCPUs (AMD EPYC), summing to 59 s.", "PBEsol+U search for the lowest filling of the orbitals, 2 runs (14 atoms, 16 k-points, spin-polarised, light settings): 6 to 10 s each on 4 vCPUs (AMD EPYC).", "PBEsol+U relaxation (14 atoms, 72 k-points, spin-polarised, 6 steps): 23 s on 4 vCPUs (AMD EPYC).", "PBEsol+U single point with band energies (14 atoms, 245 k-points, bands at 94 k-points, spin-polarised): 14 s on 16 vCPUs (AMD EPYC).", "PBEsol+U single point with band energies, 2 runs (14 atoms, 245 k-points, spin-polarised): 22 s (bands at 11 k-points) and 23 s (bands at 12 k-points) on 4 vCPUs (AMD EPYC).", "PBEsol+U DFPT permittivity and Born charges with their ground state (14 atoms, 5×5×5 k-mesh, further k-points of its own for the field's response, spin-polarised): 30 s on 16 vCPUs (AMD EPYC).", "phono3py and FourPhonon, phonon Boltzmann transport with three-phonon scattering and randomly sampled four-phonon processes, after a fit of force constants to given forces (14 atoms, 490 three-phonon q-points): 4.2 min on 16 vCPUs (AMD EPYC).", "Together these used 17 vCPU-hours."]}}